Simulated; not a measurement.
{"formula": "RbBaMoF6", "space_group": "P-31c", "property": "magnetic ground state among collinear orders", "method": {"name": "r²SCAN+U (U = 2.7 eV on Mo)", "program": "dft", "known_error": "On oxides and halides with a U in our tests, it told rightly whether a magnet has a net moment or is an antiferromagnet in 158 of 184, missed measured ordered moments by 0.3 μB on average, and gave an order to 10 of 11 that really have none. Its competing phases and elements may have used any of our builds. Put on one zero, their energies agreed within 0.13 meV per atom in nine of ten, but about one magnetic run in fifty ended in another state."}, "notes": ["The moments are spins alone, and a site's is that within a sphere whose radius is about 0.4 of its atom's shortest bond. That holds only a third to three quarters of a 4d or 5d ion's spin.", "The gap in r²SCAN+U may be too narrow, but a U on Mo or W can also open a gap in a crystal that is really a metal."], "caution": "Some of these results are doubtful; see the notes after them.", "values": {"magnetic_order": "ferromagnetic", "kind_of_order_is_decided_in_this_method": false, "net_moment_μB_per_formula_unit": 3.0, "magnetisation_T": 0.2, "site_moments_μB": {"Mo": 1.75, "F": 0.03}, "list_of_orders": [{"order": "parallel spins", "energy_meV_per_magnetic_atom": 0}, {"order": "spins opposed in half of the Mo–Mo pairs at 5.92 Å and none at 6.60 Å", "energy_meV_per_magnetic_atom": 0.0}, {"order": "spins opposed in all of the Mo–Mo pairs at 5.92 Å and none at 6.60 Å", "energy_meV_per_magnetic_atom": 0.0}, {"order": "spins opposed in 1/3 of the Mo–Mo pairs at 5.92 Å and 2/3 at 6.60 Å", "energy_meV_per_magnetic_atom": 0.1}]}, "structure": {"cell": {"a": 6.604, "c": 9.067}, "sites": [["Rb", "2b", 0, 0, 0], ["Ba", "2c", "1/3", "2/3", 0.25], ["Mo", "2d", "2/3", "1/3", 0.25], ["F", "12i", 0.0608, 0.4011, 0.6328]], "relaxed_in": "r²SCAN+U (U = 2.7 eV on Mo)", "starting_structure": "a calculated one from the Alexandria database"}, "ground_state": {"method": "r²SCAN+U", "program": "dft", "energy_above_hull_meV_per_atom": 58}, "notes_on_the_results": {"notes": ["By their coarse meshes of k-points, the list's energies can be several meV off.", "The lowest orders that were compared lie within 1 meV per magnetic atom of each other, so in this method the crystal would order only below about 10 K, if at all, unless other pairs of spins couple more strongly.", "The magnetic order is undecided, since the lowest states are too close to rank with confidence. One of them has opposed spins and no net moment, and the values are for another.", "This is the lowest state found from 12 collinear starts. The list's distances and energies, per Mo, are from rougher runs with fewer k-points, on the structure relaxed from parallel spins. The gap depends on the order: in r²SCAN+U and on the same k-points, another state, with opposed spins and no net moment, has a gap that is 0.08 eV wider. The list leaves out further states, from +0.1 up."]}}